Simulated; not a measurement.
{"formula": "NbVIr2Sn2", "space_group": "Pm", "property": "orbital make-up of the electronic states", "method": {"name": "r²SCAN, with Löwdin's projections of the states", "program": "our DFT code", "known_error": "In our tests on 61 crystals, our DFT code and VASP agreed within 0.05 eV on a centre and 1 point on a share nine times in ten, but another choice of orbitals often changes a share by 10 to 60% of itself, and typically moves a centre by 0.1 eV, or by 0.3 for an early metal's d and 0.7 for a metal's p."}, "notes": ["Our DFT code projects the states on free atoms' orbitals, made orthogonal by Löwdin's method, and our own script averages over energy, so counts and shares are approximate.", "A shell's centre is the mean energy of the middle 80% of its filled states, over all its element's atoms, and its marks are the means around their 10% and 90% points. Its count includes its share of the bonds, so a formally empty shell has one too.", "Energies are from the valence-band top, and states are counted down to −12 eV, or −17 for Nb 4d, V 3d, Sn 5s and Sn 5p. A shell may have gaps between its marks, so its centre is a mean and needn't be a level. Weight in a distant band can pull a mark far out, and the centre too.", "The shares of the highest filled and the lowest empty state are means over any states that are degenerate with them. Those within 0.3 eV can differ, since a flatter band nearby can outweigh that state.", "The rest of the states lies in shells that aren't named, such as most elements' outer s, or in no orbital, as between the atoms. Most metals' empty p shells aren't projected on, so their neighbours' counts and shares take in part of that weight.", "These states are calculated without spin–orbit coupling, which would split Ir 5d and Sn 5p.", "The remaining notes are on the crystal's structure and ground state.", "In an intermetallic compound, boride, carbide or silicide of a transition metal, the gap in r²SCAN can be too wide as well as too narrow."], "values": {"filled_shells": {"Nb 4d": {"electrons_per_atom": 4.1, "centre_eV": -2.25, "lower_mark_eV": -5.3, "upper_mark_eV": -0.4}, "V 3d": {"electrons_per_atom": 3.8, "centre_eV": -1.43, "lower_mark_eV": -4.0, "upper_mark_eV": -0.4}, "Ir 5d": {"electrons_per_atom": 8.0, "centre_eV": -3.04, "lower_mark_eV": -4.5, "upper_mark_eV": -1.6}, "Sn 5s": {"electrons_per_atom": 1.4, "centre_eV": -7.82, "lower_mark_eV": -9.2, "upper_mark_eV": -3.0}, "Sn 5p": {"electrons_per_atom": 2.9, "centre_eV": -3.0, "lower_mark_eV": -5.2, "upper_mark_eV": -0.5}}, "shares_within_0.3_eV_of_the_valence_band_top_percent": {"V 3d": 28, "Ir 5d": 26, "Sn 5p": 22, "Nb 4d": 18, "the rest": 6}, "shares_within_0.3_eV_of_the_conduction_band_bottom_percent": {"V 3d": 70, "Nb 4d": 21, "Sn 5p": 4, "Ir 5d": 3, "the rest": 2}, "shares_of_the_highest_filled_state_percent": {"Ir 5d": 33, "V 3d": 28, "Nb 4d": 18, "Sn 5p": 14, "the rest": 7}, "shares_of_the_lowest_empty_state_percent": {"V 3d": 78, "Nb 4d": 21, "the rest": 1}}, "structure": {"cell": {"a": 8.664, "b": 4.338, "c": 12.999, "beta": 109.47}, "sites": [["Nb", "1a", 0, 0, 0], ["Nb", "1a", 0.2509, 0, 0.4986], ["Nb", "1a", 0.5014, 0, 0.0001], ["Nb", "1b", 0.1245, 0.5, 0.7486], ["V", "1a", 0.7482, 0, 0.4967], ["V", "1b", 0.3765, 0.5, 0.25], ["V", "1b", 0.6246, 0.5, 0.7466], ["V", "1b", 0.8749, 0.5, 0.2498], ["Ir", "1a", 0.1868, 0, 0.8744], ["Ir", "1a", 0.44, 0, 0.3722], ["Ir", "1a", 0.6878, 0, 0.8715], ["Ir", "1a", 0.9345, 0, 0.3736], ["Ir", "1b", 0.0632, 0.5, 0.1283], ["Ir", "1b", 0.3166, 0.5, 0.624], ["Ir", "1b", 0.566, 0.5, 0.1274], ["Ir", "1b", 0.8081, 0.5, 0.6209], ["Sn", "1a", 0.1257, 0, 0.2512], ["Sn", "1a", 0.378, 0, 0.749], ["Sn", "1a", 0.6265, 0, 0.2502], ["Sn", "1a", 0.8701, 0, 0.7446], ["Sn", "1b", 0.2519, 0.5, 0.0032], ["Sn", "1b", 0.5015, 0.5, 0.4958], ["Sn", "1b", 0.7504, 0.5, 0.9986], ["Sn", "1b", 0.9965, 0.5, 0.4973]], "relaxed_in": "r²SCAN", "starting_structure": "a calculated one from the Open Quantum Materials Database"}, "ground_state": {"method": "r²SCAN", "program": "our DFT code", "energy_above_hull_meV_per_atom": 30, "magnetic_order": "none"}, "run_times": {"this_property": ["Our DFT code, r²SCAN single point with density of states (24 atoms, 84 k-points, 455-point k-mesh for the density of states): 8.4 min on 16 vCPUs (Intel Xeon)."]}}